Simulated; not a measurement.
{"material": "GaN with Ca on 4.17% of the cation sites and Zr on 4.17% of the cation sites, stress-free", "series": ["Wurtzites with 2 Ca on cation sites and 2 Zr on cation sites, in a cell of 48 formula units, stress-free: the host changes", "GaN with 2 X on cation sites and 2 Zr on cation sites, in a cell of 48 formula units, stress-free: the element X changes", "GaN with 2 Ca on cation sites and 2 X on cation sites, in a cell of 48 formula units, stress-free: the element X changes", "GaN with n Ca on cation sites and n Zr on cation sites, in a cell of 48 formula units, stress-free: the number n changes"], "method": "Plane-wave PAW DFT in our DFT code, with static nuclei, in a neutral periodic cell of 48 formula units, Ga44Ca2Zr2N48. Structures were searched with the learned potential PET-MAD, which also proposed the steps, and relaxed on r²SCAN+rVV10's forces at the k-point (¼, ¼, ¼). Values in r²SCAN, PBEsol and LDA are each relaxed again in that functional, on its own lattice, and HSE06's are single points on the r²SCAN+rVV10 structures. Energies, gaps and charges are taken on four k-points that include Γ, after a search for lower electronic states, which also tries spin in the main method, and in the others if the gap is narrow. A gap is between the last filled and the first empty level there, a defect's included. The smooth cutoff is centred at 570 eV, or 510 eV in HSE06. The cell's size and c/a are free, and it keeps its hexagonal or cubic shape. The cations are in one fixed quasi-random arrangement. Coordinations are Hoppe's effective ones, with their weighted bond lengths. The layered structure is the wurtzite's own cell, relaxed with each column's mean buckling held at zero, so it needn't be a minimum. Rock salt and zinc blende have a quasi-random arrangement of their own. Two cells' levels are lined up by the mean electrostatic potential at their N atoms. There is no vibrational, surface or interface energy.", "known_errors": ["The checks against measurements give mean differences, for r²SCAN+rVV10 unless another method is named. Our marks were set beforehand. A value's is in brackets, and changes between compositions or stresses have to be within 50% of their size, with 80% going the right way.", "The lattice constant a, against AlScN and GaScN films: 0.8% off on 13 values (mark 1%); the changes are 31% off; 9 of 9 go the right way. This met our marks.", "The ratio c/a, against AlScN, AlBN, GaScN and ZnMgO films: 0.9% off on 20 values (mark 1.5%); the changes are 33% off; 12 of 12 go the right way. This met our marks.", "The HSE06 gap, against AlScN, AlBN, AlYN and ZnMgO films: 12% off on 13 values (mark 10%); the changes are 39% off; 7 of 8 go the right way. This missed our marks.", "The dopant's share past which rock salt is lower than wurtzite, against where it first appears in films: 33% off on 4 values (mark 25%). This missed our marks. It's 49% against 35 to 40% in AlScN, 37% against 58% in ZnMgO, and 19% against 30% in AlCrN.", "Other dopants weren't checked, nor the effects of vacancies or strain.", "VASP's r²SCAN+rVV10 differs by 1% on 7 energies (of 339 meV per formula unit on average).", "In undoped crystals, on 33 energies (of 350 meV per formula unit on average), the differences from the RPA are 3% for r²SCAN+rVV10, 5% for r²SCAN, 9% for PBEsol, 6% for LDA and 4% for HSE06.", "A doped cell's stress-free phases are searched twice, the second time harder. So a lower form may remain.", "Another quasi-random arrangement of the dopants changed 36 energies between phases by 5% on average, and 27 meV per formula unit at most."], "energy_over_the_wurtzite_phase_meV_per_formula_unit": {"layered hexagonal (held flat)": {"r²SCAN+rVV10": 410.1, "r²SCAN": 417.0, "PBEsol": 387.2, "LDA": 400.8, "HSE06": 412.9, "methods_agree_on_the_sign": "yes"}, "rock salt": {"r²SCAN+rVV10": 736.3, "r²SCAN": 791.6, "PBEsol": 701.8, "LDA": 713.7, "HSE06": 802.0, "methods_agree_on_the_sign": "yes"}, "zinc blende": {"r²SCAN+rVV10": 34.7, "r²SCAN": 34.8, "PBEsol": 31.1, "LDA": 30.8, "HSE06": 40.0, "methods_agree_on_the_sign": "yes"}}, "lowest_of_these": {"r²SCAN+rVV10": "wurtzite", "r²SCAN": "wurtzite", "PBEsol": "wurtzite", "LDA": "wurtzite", "HSE06": "wurtzite"}, "changes": {"from": "GaN, stress-free", "the layered hexagonal (held flat) phase's energy over the wurtzite phase's, in meV per formula unit": {"r²SCAN+rVV10": -80.1, "r²SCAN": -78.4, "PBEsol": -80.9, "LDA": -86.2, "HSE06": -76.8, "methods_agree_on_the_sign": "yes"}, "the rock salt phase's energy over the wurtzite phase's, in meV per formula unit": {"r²SCAN+rVV10": -155.0, "r²SCAN": -155.5, "PBEsol": -158.7, "LDA": -166.9, "HSE06": -153.1, "methods_agree_on_the_sign": "yes"}, "the zinc blende phase's energy over the wurtzite phase's, in meV per formula unit": {"r²SCAN+rVV10": 21.0, "r²SCAN": 20.8, "PBEsol": 19.5, "LDA": 20.0, "HSE06": 21.1, "methods_agree_on_the_sign": "yes"}, "the wurtzite phase's gap, in eV": {"r²SCAN+rVV10": -0.12, "r²SCAN": -0.11, "PBEsol": -0.1, "LDA": -0.12, "HSE06": -0.09, "methods_agree_on_the_sign": "yes"}, "the wurtzite phase's last filled and first empty levels, in eV": {"HSE06": [-0.08, -0.18]}}, "phases": {"wurtzite": {"search": "PET-MAD relaxed 51 starts, of which 51 kept this phase, and r²SCAN+rVV10 refined 2.", "r²SCAN+rVV10": {"a_A": 3.22, "c_A": 5.204, "c_over_a": 1.616, "mean_u": 0.3787, "least_and_most_buckling_of_a_column_A": [0.48, 0.68], "volume_per_cation_site_A3": 23.37, "by_element": {"Ga": {"coordination": 4.0, "bond_A": 1.95, "bader_charge_e": 1.66}, "Ca": {"coordination": 4.0, "bond_A": 2.245, "bader_charge_e": 1.45}, "Zr": {"coordination": 4.0, "bond_A": 2.059, "bader_charge_e": 2.31}, "N": {"coordination": 3.9, "bond_A": 1.957, "bader_charge_e": -1.68}}}, "r²SCAN": {"a_A": 3.228, "c_A": 5.215}, "PBEsol": {"a_A": 3.225, "c_A": 5.213}, "LDA": {"a_A": 3.195, "c_A": 5.167}, "gap_eV": {"r²SCAN+rVV10": 2.25, "r²SCAN": 2.25, "PBEsol": 1.79, "LDA": 2.01, "HSE06": 3.17}}, "layered hexagonal (held flat)": {"r²SCAN+rVV10": {"a_A": 3.352, "c_A": 4.688, "c_over_a": 1.399, "mean_u": 0.5, "least_and_most_buckling_of_a_column_A": [0.0, 0.0], "volume_per_cation_site_A3": 22.81, "by_element": {"Ga": {"coordination": 3.6, "bond_A": 1.952, "bader_charge_e": 1.69}, "Ca": {"coordination": 4.6, "bond_A": 2.249, "bader_charge_e": 1.42}, "Zr": {"coordination": 4.5, "bond_A": 2.102, "bader_charge_e": 2.34}, "N": {"coordination": 3.6, "bond_A": 1.962, "bader_charge_e": -1.71}}}, "r²SCAN": {"a_A": 3.352, "c_A": 4.732}, "PBEsol": {"a_A": 3.358, "c_A": 4.695}, "LDA": {"a_A": 3.329, "c_A": 4.646}, "gap_eV": {"r²SCAN+rVV10": 1.8, "r²SCAN": 1.77, "PBEsol": 1.34, "LDA": 1.59, "HSE06": 2.61}, "last_filled_and_first_empty_levels'_shifts_from_the_wurtzite_phase_eV": {"HSE06": [0.54, -0.02]}}, "rock salt": {"search": "PET-MAD relaxed 51 starts, of which 51 kept this phase, and r²SCAN+rVV10 refined 2.", "r²SCAN+rVV10": {"a_A": 4.262, "volume_per_cation_site_A3": 19.36, "by_element": {"Ga": {"coordination": 5.9, "bond_A": 2.113, "bader_charge_e": 1.74}, "Zr": {"coordination": 6.0, "bond_A": 2.193, "bader_charge_e": 2.41}, "Ca": {"coordination": 6.0, "bond_A": 2.303, "bader_charge_e": 1.43}, "N": {"coordination": 5.8, "bond_A": 2.121, "bader_charge_e": -1.75}}}, "r²SCAN": {"a_A": 4.271}, "PBEsol": {"a_A": 4.27}, "LDA": {"a_A": 4.232}, "gap_eV": {"r²SCAN+rVV10": 1.19, "r²SCAN": 1.16, "PBEsol": 0.62, "LDA": 0.67, "HSE06": 1.92}, "last_filled_and_first_empty_levels'_shifts_from_the_wurtzite_phase_eV": {"HSE06": [0.22, -1.02]}}, "zinc blende": {"search": "PET-MAD relaxed 51 starts, of which 51 kept this phase, and r²SCAN+rVV10 refined 2.", "r²SCAN+rVV10": {"a_A": 4.54, "volume_per_cation_site_A3": 23.4, "by_element": {"Ga": {"coordination": 4.0, "bond_A": 1.95, "bader_charge_e": 1.64}, "Zr": {"coordination": 4.0, "bond_A": 2.058, "bader_charge_e": 2.29}, "Ca": {"coordination": 4.0, "bond_A": 2.227, "bader_charge_e": 1.43}, "N": {"coordination": 3.9, "bond_A": 1.957, "bader_charge_e": -1.66}}}, "r²SCAN": {"a_A": 4.55}, "PBEsol": {"a_A": 4.547}, "LDA": {"a_A": 4.505}, "gap_eV": {"r²SCAN+rVV10": 1.66, "r²SCAN": 1.66, "PBEsol": 1.24, "LDA": 1.45, "HSE06": 2.55}, "last_filled_and_first_empty_levels'_shifts_from_the_wurtzite_phase_eV": {"HSE06": [0.44, -0.18]}}}, "r²SCAN+rVV10_structure_of_the_wurtzite_phase": {"cell_A": [[9.661, 0.0, 0.0], [0.0, 11.156, 0.0], [0.0, 0.0, 10.408]], "fractional_positions": {"Ga": "0.9996 0.0017 0.0003; 0.1659 0.2502 0.9979; 0.0009 0.1668 0.2503; 0.1594 0.4140 0.2466; 0.9985 0.9990 0.5005; 0.1624 0.2509 0.5006; 0.9999 0.1671 0.7494; 0.1627 0.4172 0.7514; 0.9989 0.5000 0.9990; 0.1648 0.7495 0.9994; 0.0038 0.6660 0.2520; 0.1621 0.9163 0.2487; 0.9920 0.4994 0.5036; 0.1592 0.7539 0.5018; 0.9998 0.6653 0.7496; 0.1639 0.9168 0.7556; 0.3325 0.0004 0.0002; 0.5011 0.2484 0.0036; 0.3308 0.1716 0.2478; 0.5036 0.4096 0.2478; 0.5040 0.2455 0.4979; 0.3331 0.1605 0.7528; 0.3329 0.5002 0.0079; 0.4970 0.7510 0.9942; 0.3280 0.6730 0.2481; 0.5012 0.9208 0.2480; 0.5044 0.7541 0.5048; 0.3282 0.6703 0.7497; 0.4997 0.9173 0.7541; 0.6683 0.0003 0.9995; 0.8334 0.2484 0.9991; 0.6692 0.1642 0.2503; 0.8376 0.4111 0.2513; 0.6714 0.9974 0.5004; 0.8334 0.2473 0.5008; 0.6666 0.1605 0.7480; 0.8355 0.4158 0.7510; 0.6679 0.4970 0.0003; 0.8375 0.7528 0.9961; 0.8373 0.9223 0.2519; 0.6773 0.4988 0.5045; 0.8368 0.7530 0.5039; 0.6716 0.6685 0.7510; 0.8361 0.9180 0.7504", "Ca": "0.3353 0.0049 0.4958; 0.4983 0.4129 0.7500", "Zr": "0.3289 0.5005 0.4847; 0.6672 0.6698 0.2472", "N": "0.9998 0.0033 0.1870; 0.1634 0.2511 0.1846; 0.9994 0.1650 0.4390; 0.1478 0.4146 0.4338; 0.0006 0.0016 0.6895; 0.1673 0.2505 0.6902; 0.9999 0.1671 0.9374; 0.1673 0.4181 0.9408; 0.9975 0.5012 0.1871; 0.1641 0.7495 0.1865; 0.9970 0.6631 0.4401; 0.1453 0.9079 0.4304; 0.9993 0.4989 0.6908; 0.1624 0.7525 0.6901; 0.9998 0.6657 0.9379; 0.1639 0.9157 0.9447; 0.3315 0.0017 0.1926; 0.5031 0.2453 0.1906; 0.3307 0.1968 0.4278; 0.5158 0.4150 0.4400; 0.3302 0.9943 0.7117; 0.4995 0.2237 0.6795; 0.3333 0.1680 0.9426; 0.4985 0.4170 0.9656; 0.3320 0.5007 0.2028; 0.4901 0.7541 0.1824; 0.3330 0.6808 0.4363; 0.5245 0.9061 0.4290; 0.3100 0.5119 0.6768; 0.5004 0.7488 0.6928; 0.3314 0.6654 0.9391; 0.5016 0.9171 0.9429; 0.6698 0.9995 0.1865; 0.8346 0.2479 0.1879; 0.6703 0.1630 0.4372; 0.8346 0.4124 0.4379; 0.6692 0.9943 0.6893; 0.8324 0.2490 0.6891; 0.6669 0.1662 0.9378; 0.8338 0.4151 0.9398; 0.6712 0.4933 0.1910; 0.8440 0.7562 0.1862; 0.6702 0.6653 0.4448; 0.8352 0.9162 0.4391; 0.6878 0.5101 0.6859; 0.8368 0.7531 0.6911; 0.6681 0.6669 0.9442; 0.8345 0.9179 0.9384"}}, "run_times": ["one phase's search with PET-MAD, and its r²SCAN+rVV10 relaxations in our DFT code, 6 runs (96 atoms): 66 to 186 s each on 8 vCPUs (AMD EPYC).", "one route's r²SCAN+rVV10 relaxations and elastic bands in our DFT code, with starts and steps from PET-MAD (96 atoms): 464 s on 8 vCPUs (AMD EPYC).", "r²SCAN+rVV10 single points in our DFT code, with a search for lower electronic states and Bader charges (96 atoms): 527 s on 16 vCPUs (AMD EPYC).", "the phases, bands and saddle relaxed again in r²SCAN, in our DFT code, with steps from PET-MAD (96 atoms): 698 s on 8 vCPUs (AMD EPYC).", "r²SCAN single points in our DFT code, with a search for lower electronic states (96 atoms): 297 s on 16 vCPUs (AMD EPYC).", "the phases, bands and saddle relaxed again in PBEsol, in our DFT code, with steps from PET-MAD (96 atoms): 488 s on 8 vCPUs (AMD EPYC).", "PBEsol single points in our DFT code, with a search for lower electronic states (96 atoms): 139 s on 16 vCPUs (AMD EPYC).", "the phases, bands and saddle relaxed again in LDA, in our DFT code, with steps from PET-MAD (96 atoms): 503 s on 8 vCPUs (AMD EPYC).", "LDA single points in our DFT code, with a search for lower electronic states (96 atoms): 103 s on 16 vCPUs (AMD EPYC).", "HSE06 single points in our DFT code, with a search for lower electronic states (96 atoms): 82 s on one H200."]}